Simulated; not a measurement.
{"formula": "Na2Ti2As2O", "space_group": "I4/mmm", "property": "the elastic constants, and the bulk, shear and Young's moduli, in a hybrid", "method": {"name": "small strains in a hybrid, starting from the crystal as relaxed in B3LYP", "program": "dft", "run_in": "B3LYP", "in_general": "The crystal is strained slightly along each independent direction, in the hybrid that relaxed it and its own magnetic order. Each cell's atoms are relaxed on a coarse k-mesh, and r²SCAN's change of stress on a fine one corrects for that, except in a magnetic or correlated insulator, or where a strain nearly closes r²SCAN's gap. The moduli are Hill's means at 0 K. The DFT code relaxes the crystal and each strained cell's atoms, and gives the stresses. Our own scripts combine them and fit the constants."}, "caution": "Some of these results are doubtful; see the notes after them.", "structure": {"cell": {"a": 4.097, "c": 15.383}, "sites": [["Na", "4e", 0, 0, 0.1819], ["Ti", "4c", 0, 0.5, 0], ["As", "4e", 0, 0, 0.3821], ["O", "2a", 0, 0, 0]], "relaxed_in": "B3LYP", "starting_structure": "a calculated one from the Materials Project"}, "values": {"bulk_modulus_in_GPa": null, "shear_modulus_in_GPa": null, "Young's_modulus_in_GPa": null}, "notes_on_the_results": {"notes": ["There are no reliable elastic constants in B3LYP. A strained cell lies 2.7 meV per atom lower than it would if its stress were linear in the strain, so the stresses give no reliable elastic constants. That can happen where a strain lets an open shell's orbitals or spins settle into another state, or where the crystal is near an instability.", "A linear fit to the stresses all the same gives, in GPa, C₁₁ = 140, C₁₂ = 77.1, C₁₃ = 22.2, C₃₃ = 78.7, C₄₄ = 28.0, C₆₆ = 68.4 (atoms relaxed under strains of about 1%, x along a and y in the plane of a and b, averaged over magnetic domains). Hill's mean of those gives a bulk modulus of 61.6 GPa and a shear modulus of 37.8 GPa. These numbers may be far off, and don't count as results."]}, "run_times": {"this_calculation": ["B3LYP relaxation in a fixed cell for the elastic constants, 9 runs (28 atoms, 18 k-points, spin-polarised): from 52 s to 2.8 min (both of those: 5 steps) on 32 vCPUs, summing to 17 min."]}}